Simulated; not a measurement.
{"material": "amorphous Ta₂O₅", "defect": "interstitial B", "method": "These results are calculated by density functional theory, in the hybrid HSE06 unless a key names another functional. The film is modelled by 6 periodic cells, with no surface, which were chosen from 8 for a low energy and a wide gap. First the learned potential PET-MAD-S 1.6 quenched them from the melt at about 70 K/ps, with springs to keep hot anions from pairing. r²SCAN then aged each by keeping whichever of over 100 local disturbances lowered it, and r²SCAN+rVV10 relaxed it to zero stress. Plain r²SCAN then relaxed its atoms once more. Each site is a random hollow of a cell. The film only relaxes about the defect, and isn't melted or annealed with it, so an impurity that was there during growth may be bonded otherwise. The search can move the defect by a bond or more, and to another place at each charge. Our plane-wave PAW DFT code relaxed each charge at fixed volume and spin, first in r²SCAN (500 eV) from distorted starts and from the neighbouring charges' structures, and then in HSE06 (450 eV) from the best of those, at Γ. Spin–orbit coupling and zero-point motion are left out. Charged cells have Kumagai and Oba's correction, and vertical levels that of Gake et al., both in our own code, with the film's dielectric constants from perturbation theory in r²SCAN, at Γ in one to three of its cells.", "known_error": "In our tests, mostly on vacancies, H and main-group guests in oxides and nitrides, a site's thermodynamic level in HSE06 moved by 0.05 eV in VASP at the same structures (root mean square), by 0.2 in a cell four times as large, and by 0.2 with 60% more starts, which moved a mean of six sites by 0.1. Most hardly moved, and a few by 1 eV or more. Those starts moved HSE06's vertical levels by 0.4 eV, and formation energies in both HSE06 and r²SCAN by 0.2, apart from two sites in Si₃N₄. Where we compared them, HSE06's gaps of such cells lay from about 1.5 eV under measured ones (SiO₂ and AlN) to about 1 over (Nb₂O₅), so whether a level near an edge is in a real film's gap isn't settled.", "check_against_measurements": "In HSE06, eleven vertical levels in amorphous oxides were 0.9 eV from measured absorption, photoemission and detrapping energies (root mean square), which misses our bar of 0.6, though an absorption also has the attraction that these leave out. The error in a change was 1.2 eV, against 2.1 for predicting none. HSE06's thermodynamic levels in two silicate glasses failed against redox potentials in melts: under 80% of pairs were in order, and changes were worse than predicting none. A melt compensates each charge and these cells don't, and the errors follow the defect's charge, by about 1 eV for each unit.", "definitions": "A level is the Fermi level at which two relaxed charges are equal in energy, whatever barrier lies between them. A vertical level keeps the atoms of its first charge, and has no attraction between electron and hole. Each method's edges are its own highest filled and lowest empty levels of the same cell with nothing added. They can be tail states, and they and the film's own traps can lie on the miscoordinated atoms that a fast quench leaves. U is the level at which a charge gains an electron less that at which it loses one. It is given only at sites where every carrier is on or beside the defect, and the spin on the B changes in both steps with no bond between anions made or broken, so its mean needn't be the difference of the mean levels. A carrier counts as spread if under about half of it lies in a sphere of 15 atoms' volume. So small a cell can't hold a shallow, hydrogen-like state. A state with no unpaired electron is spin-restricted. Each method has its own state of each charge, which is the lowest that it found, except that one with a spread carrier has to be 0.7 eV lower to count, and one with a carrier trapped elsewhere 0.5 eV. Charges that weren't tried can be lower, as the film itself can trap further carriers. A bond is any contact within 0.45 Å of the covalent radii's sum that no third atom bridges at over 80°. Formation energies have the Fermi level at the method's own valence edge, and exchange atoms with α-rhombohedral B. They leave out what the glass itself gained, where undoing the defect shows a gain. If the B held all the change, its formal valence would be the charge. An atom's spin or share is that in its Voronoi cell.", "charges_tried": ["+3", "+2", "+1"], "site": "6 of 6", "place_angstrom": [6.08, 9.43, 4.97], "the_host_cells_atoms_by_number_of_bonds_in_r2scan": {"O": {"2": 54, "3": 21}, "Ta": {"4": 1, "5": 9, "6": 18, "7": 2}}, "structure_before_relaxing_made_from_the_r2scan_host": {"lattice_angstrom": [[11.771, -0.259, -0.158], [-0.258, 11.714, 0.072], [-0.147, 0.063, 10.835]], "positions_angstrom": {"O1": [6.88, 5.65, 2.78], "O2": [3.8, 0.93, 8.19], "O3": [10.75, 1.14, 3.87], "O4": [6.19, 8.53, 7.12], "O5": [8.62, 11.17, 3.33], "O6": [0.07, 5.25, 7.31], "O7": [11.25, 5.93, 4.68], "O8": [5.7, 2.17, 9.89], "O9": [7.59, 6.25, 7.73], "O10": [4.79, 5.9, 7.98], "O11": [0.36, 3.97, 9.86], "O12": [8.88, 4.71, 0.42], "O13": [8.34, 9.63, 6.53], "O14": [4.68, 4.22, 3.54], "O15": [10.03, 8.7, 3.91], "O16": [6.92, 3.32, 1.42], "O17": [3.72, 3.0, 0.75], "O18": [0.02, 7.33, 10.18], "O19": [7.99, 8.76, 2.0], "O20": [2.47, 4.02, 6.28], "O21": [2.38, 10.32, 9.46], "O22": [5.54, 10.63, 3.24], "O23": [1.29, 1.76, 7.26], "O24": [2.24, 11.01, 6.67], "O25": [1.93, 5.25, 3.95], "O26": [4.18, 1.75, 5.39], "O27": [5.2, 10.63, 8.81], "O28": [0.22, 9.36, 5.98], "O29": [8.71, 3.28, 3.51], "O30": [5.91, 9.42, 0.52], "O31": [2.63, 3.12, 8.89], "O32": [11.24, 0.87, 9.79], "O33": [4.19, 6.58, 5.5], "O34": [7.0, 7.18, 4.82], "O35": [10.67, 11.43, 1.7], "O36": [6.95, 1.12, 4.34], "O37": [3.32, 9.97, 1.47], "O38": [2.08, 2.46, 3.25], "O39": [4.24, 0.28, 0.14], "O40": [1.94, 1.11, 10.06], "O41": [7.75, 3.27, 7.35], "O42": [1.88, 0.48, 1.67], "O43": [-0.07, 3.37, 5.35], "O44": [5.27, 11.01, 6.23], "O45": [9.28, 1.61, 5.73], "O46": [8.77, 1.92, 9.84], "O47": [9.37, 9.86, 0.3], "O48": [9.12, 7.62, 10.1], "O49": [10.74, 8.2, 1.55], "O50": [4.25, 6.86, 3.08], "O51": [7.81, 0.35, 7.66], "O52": [9.7, 5.87, 2.59], "O53": [6.9, 6.97, 10.6], "O54": [10.74, 9.3, 8.57], "O55": [1.86, 6.74, 6.01], "O56": [1.03, 7.52, 3.08], "O57": [8.87, 1.57, 1.63], "O58": [0.51, 10.06, 0.28], "O59": [6.21, 4.84, 5.71], "O60": [0.43, 10.75, 3.52], "O61": [9.99, 5.4, 8.98], "O62": [2.64, 8.86, 4.65], "O63": [4.86, 3.24, 7.58], "O64": [4.79, 1.31, 2.74], "O65": [1.16, 0.84, 4.98], "O66": [9.68, 7.58, 6.49], "O67": [11.65, 2.16, 1.5], "O68": [6.76, 0.35, 0.83], "O69": [10.55, 11.29, 6.5], "O70": [6.91, 4.48, 9.39], "O71": [3.49, 8.67, 7.61], "O72": [2.02, 6.32, 8.67], "O73": [3.15, 11.3, 4.21], "O74": [10.78, 2.15, 7.67], "O75": [7.52, 9.66, 9.23], "Ta76": [7.51, 8.73, 10.9], "Ta77": [8.28, 4.61, 2.24], "Ta78": [7.33, 2.0, 0.21], "Ta79": [5.55, 5.86, 4.2], "Ta80": [9.51, 9.79, 2.37], "Ta81": [8.82, 1.89, 7.7], "Ta82": [6.67, 10.31, 7.66], "Ta83": [0.74, 2.27, 9.05], "Ta84": [7.74, 7.66, 6.42], "Ta85": [3.79, 2.84, 2.63], "Ta86": [1.61, 10.39, 4.97], "Ta87": [8.26, 5.8, 9.72], "Ta88": [5.14, 0.19, 4.53], "Ta89": [2.67, 7.04, 4.08], "Ta90": [10.46, 1.18, 0.57], "Ta91": [0.7, 1.01, 3.05], "Ta92": [11.39, 1.3, 5.82], "Ta93": [3.27, 2.45, 6.86], "Ta94": [0.82, 4.99, 5.5], "Ta95": [3.26, 6.86, 7.36], "Ta96": [0.15, 5.69, 9.08], "Ta97": [8.71, 1.35, 3.82], "Ta98": [3.45, 10.6, 8.03], "Ta99": [10.39, 9.36, 6.75], "Ta100": [3.81, 2.0, 9.96], "Ta101": [5.1, 10.8, 1.44], "Ta102": [10.8, 8.6, 10.43], "Ta103": [10.94, 7.14, 3.25], "Ta104": [6.14, 4.61, 7.6], "Ta105": [2.13, 10.98, 0.42], "B106": [6.08, 9.43, 4.97]}}, "gap_in_hse06_ev": 4.88, "gap_in_r2scan_ev": 3.79, "levels": [{"charges": "+3/+2", "above_valence_edge_in_hse06_ev": 4.18, "below_conduction_edge_in_hse06_ev": 0.7, "above_valence_edge_in_r2scan_ev": 3.43, "notes_on_hse06": ["Here the spin changes on the atoms beside the B, and hardly on the B itself."]}, {"charges": "+2/+1", "above_valence_edge_in_hse06_ev": 4.62, "below_conduction_edge_in_hse06_ev": 0.26, "above_valence_edge_in_r2scan_ev": 3.94, "notes_on_hse06": ["Here the spin changes on the atoms beside the B, and hardly on the B itself."]}], "vertical_levels": [{"from_charge": "+2", "to_charge": "+3", "above_valence_edge_in_hse06_ev": 3.13, "below_conduction_edge_in_hse06_ev": 1.75}, {"from_charge": "+1", "to_charge": "+2", "above_valence_edge_in_hse06_ev": 2.84, "below_conduction_edge_in_hse06_ev": 2.04}], "states_in_hse06": [{"charge": "+3", "unpaired_electrons": 0, "lowest_of_the_charges_tried_at_fermi_levels": "below 4.18 eV", "formation_energy_in_r2scan_ev": -9.04, "correction_included_in_hse06_ev": 0.55, "bonds_of_the_added_B": "O at 1.38, O at 1.39, O at 1.39 Å", "unpaired_electrons_tried_in_either_method": [0], "starts": {"HSE06": 1, "r²SCAN": 9}, "largest_force_ev_per_angstrom": 0.032, "relaxed_positions_of_atoms_that_moved_over_0.15_angstrom": {"O1": [6.85, 5.78, 2.86], "O7": [11.11, 5.84, 4.68], "O8": [5.61, 2.4, 9.83], "O9": [7.6, 6.22, 7.91], "O12": [8.67, 4.44, 0.43], "O16": [6.67, 3.45, 1.58], "O19": [8.02, 9.32, 2.18], "O22": [6.17, 10.71, 3.03], "O24": [2.27, 10.9, 6.57], "O27": [5.17, 10.62, 8.66], "O29": [8.61, 3.48, 3.71], "O30": [6.15, 9.76, 0.45], "O35": [10.62, 11.73, 1.63], "O37": [3.56, 10.19, 1.45], "O38": [2.21, 2.5, 3.16], "O39": [4.27, 0.34, -0.04], "O44": [5.59, 11.02, 6.06], "O46": [8.83, 2.15, 9.84], "O47": [9.56, 9.87, 0.35], "O51": [7.93, 0.32, 7.77], "O52": [9.64, 5.87, 2.4], "O53": [7.12, 7.08, 10.85], "O56": [0.93, 7.37, 3.06], "O57": [8.86, 1.89, 1.69], "O58": [0.62, 9.99, 0.43], "O60": [0.1, 10.74, 3.43], "O61": [10.0, 5.38, 9.2], "O62": [2.43, 8.85, 4.47], "O64": [4.85, 1.16, 2.63], "O67": [11.69, 2.39, 1.57], "O68": [6.8, 0.78, 0.62], "O73": [3.33, 11.14, 4.2], "Ta76": [7.69, 8.9, 10.91], "Ta78": [7.3, 2.61, 0.06], "Ta80": [10.14, 9.89, 2.34], "Ta85": [3.93, 2.81, 2.57], "Ta90": [10.4, 1.54, 0.58], "Ta91": [0.68, 1.21, 2.96], "Ta97": [8.72, 1.58, 3.85], "Ta101": [5.3, 11.17, 1.25], "Ta102": [10.94, 8.63, 10.32], "B106": [7.52, 10.4, 2.9]}}, {"charge": "+2", "unpaired_electrons": 1, "carriers": "on or beside the defect", "lowest_of_the_charges_tried_at_fermi_levels": "above 4.18 eV and below 4.62 eV", "formation_energy_in_r2scan_ev": -5.61, "correction_included_in_hse06_ev": 0.28, "bonds_of_the_added_B": "O at 1.37, O at 1.39, O at 1.40 Å", "atoms_with_most_spin": [{"atom": "Ta80", "spin": 0.65, "from_the_added_atom_angstrom": 2.8, "bonds": "O at 2.00, O at 2.06, O at 2.06, O at 2.09, O at 2.16, O at 2.21, O at 2.35 Å"}], "other_minima": [{"uncorrected_energy_over_this_in_hse06_ev": 0.3, "unpaired_electrons": 1}], "unpaired_electrons_tried_in_either_method": [1], "starts": {"HSE06": 2, "r²SCAN": 20}, "largest_force_ev_per_angstrom": 0.029, "relaxed_positions_of_atoms_that_moved_over_0.15_angstrom": {"O1": [6.82, 5.77, 2.86], "O7": [11.12, 5.81, 4.63], "O8": [5.64, 2.37, 9.84], "O9": [7.59, 6.21, 7.91], "O12": [8.67, 4.42, 0.45], "O16": [6.64, 3.43, 1.58], "O19": [8.04, 9.35, 2.17], "O22": [6.17, 10.71, 3.03], "O27": [5.18, 10.62, 8.65], "O29": [8.6, 3.47, 3.7], "O30": [6.14, 9.73, 0.45], "O32": [11.19, 0.99, 9.88], "O35": [10.66, 11.74, 1.64], "O37": [3.56, 10.17, 1.45], "O38": [2.24, 2.49, 3.14], "O39": [4.28, 0.33, -0.04], "O44": [5.59, 11.01, 6.06], "O46": [8.84, 2.13, 9.83], "O47": [9.56, 9.84, 0.29], "O48": [9.2, 7.69, 9.95], "O51": [7.94, 0.31, 7.75], "O52": [9.6, 5.87, 2.46], "O53": [7.18, 7.05, 10.95], "O54": [10.89, 9.36, 8.5], "O57": [8.86, 1.91, 1.68], "O58": [0.65, 9.94, 0.41], "O60": [0.17, 10.76, 3.45], "O61": [9.99, 5.34, 9.22], "O64": [4.86, 1.16, 2.63], "O67": [11.7, 2.4, 1.59], "O68": [6.82, 0.75, 0.63], "O73": [3.33, 11.17, 4.18], "Ta76": [7.72, 8.9, 10.93], "Ta78": [7.31, 2.6, 0.08], "Ta80": [10.18, 9.87, 2.36], "Ta85": [3.95, 2.81, 2.55], "Ta90": [10.43, 1.54, 0.6], "Ta91": [0.7, 1.2, 2.97], "Ta97": [8.72, 1.57, 3.86], "Ta101": [5.31, 11.15, 1.25], "Ta102": [10.9, 8.65, 10.31], "B106": [7.53, 10.42, 2.9]}}, {"charge": "+1", "unpaired_electrons": 0, "carriers": "on or beside the defect", "lowest_of_the_charges_tried_at_fermi_levels": "above 4.62 eV", "formation_energy_in_r2scan_ev": -1.67, "correction_included_in_hse06_ev": 0.12, "bonds_of_the_added_B": "O at 1.33, O at 1.38, O at 1.39 Å", "other_minima": [{"uncorrected_energy_over_this_in_hse06_ev": -0.28, "unpaired_electrons": 0, "carriers": "some trapped elsewhere in the film"}, {"uncorrected_energy_over_this_in_hse06_ev": 0.04, "unpaired_electrons": 2, "carriers": "some trapped elsewhere in the film"}], "unpaired_electrons_tried_in_either_method": [0, 2], "starts": {"HSE06": 4, "r²SCAN": 28}, "largest_force_ev_per_angstrom": 0.021, "relaxed_positions_of_atoms_that_moved_over_0.15_angstrom": {"O1": [7.01, 5.65, 3.07], "O2": [3.8, 1.09, 7.93], "O3": [10.78, 1.29, 3.82], "O4": [6.0, 8.99, 6.4], "O5": [8.8, 11.07, 3.38], "O6": [-0.11, 5.56, 7.26], "O7": [11.29, 5.71, 4.52], "O8": [5.22, 2.9, 10.1], "O9": [7.56, 6.37, 8.13], "O11": [0.29, 3.94, 9.7], "O12": [8.67, 4.21, 0.38], "O13": [8.42, 9.65, 6.34], "O14": [4.77, 4.36, 3.93], "O15": [10.1, 8.31, 3.86], "O16": [6.76, 3.27, 1.56], "O17": [3.53, 3.3, 1.44], "O19": [8.23, 8.67, 2.18], "O20": [2.38, 4.52, 6.85], "O21": [2.51, 10.75, 9.25], "O22": [5.81, 11.53, 2.37], "O24": [2.11, 10.82, 6.5], "O25": [2.19, 5.14, 4.15], "O26": [3.16, 2.55, 5.31], "O27": [5.28, 10.53, 8.55], "O28": [0.06, 8.96, 6.04], "O30": [6.23, 9.44, 0.46], "O31": [2.63, 3.22, 9.08], "O32": [11.13, 0.77, 9.7], "O33": [4.17, 6.74, 5.52], "O34": [6.65, 7.82, 4.61], "O35": [10.65, 11.5, 1.56], "O36": [7.12, 0.98, 4.53], "O37": [3.71, 10.08, 0.91], "O38": [1.64, 2.54, 3.09], "O39": [4.2, 0.68, 0.2], "O40": [1.81, 1.32, 10.36], "O41": [7.69, 3.2, 7.22], "O42": [1.95, 0.09, 1.9], "O43": [0.2, 3.32, 5.48], "O44": [5.5, 9.88, 4.19], "O45": [9.41, 1.45, 5.7], "O46": [8.78, 2.07, 9.69], "O47": [9.5, 9.74, 0.42], "O48": [9.22, 7.51, 10.22], "O49": [10.99, 8.17, 1.53], "O51": [7.99, 0.16, 7.68], "O52": [9.71, 5.67, 2.26], "O53": [7.14, 6.72, 11.09], "O54": [10.61, 9.36, 8.61], "O55": [1.81, 6.94, 5.93], "O56": [1.09, 7.16, 2.94], "O57": [8.79, 1.45, 1.68], "O58": [0.73, 9.98, 0.12], "O59": [6.62, 5.69, 5.93], "O60": [-0.18, 10.62, 3.55], "O61": [10.02, 5.3, 9.18], "O62": [2.27, 9.11, 4.33], "O63": [5.0, 3.45, 7.17], "O64": [4.35, 1.41, 3.42], "O65": [1.15, 0.65, 4.75], "O66": [9.54, 7.48, 6.64], "O67": [11.51, 2.17, 1.24], "O68": [6.81, 0.78, -0.15], "O69": [10.92, 11.07, 6.27], "O70": [6.99, 4.33, 9.36], "O73": [4.61, 11.56, 5.99], "O75": [7.69, 9.46, 9.4], "Ta76": [7.69, 8.54, 11.2], "Ta77": [8.19, 4.46, 2.3], "Ta78": [7.19, 2.67, -0.15], "Ta79": [5.5, 6.07, 4.2], "Ta80": [9.84, 9.74, 2.44], "Ta82": [7.0, 10.04, 7.85], "Ta85": [3.41, 3.04, 3.45], "Ta86": [1.01, 10.27, 5.11], "Ta87": [8.36, 5.77, 9.84], "Ta88": [5.52, 0.1, 4.23], "Ta90": [10.25, 1.22, 0.41], "Ta91": [0.6, 0.95, 2.83], "Ta93": [3.23, 2.77, 7.13], "Ta94": [0.91, 5.03, 5.63], "Ta97": [8.83, 1.23, 3.68], "Ta98": [3.58, 10.91, 7.71], "Ta99": [10.27, 9.27, 6.81], "Ta100": [3.5, 2.52, 10.64], "Ta101": [5.43, 11.11, 0.69], "Ta103": [10.94, 6.84, 3.07], "Ta104": [6.23, 4.79, 7.58], "Ta105": [2.28, 11.04, 0.25], "B106": [5.99, 8.96, 5.02]}}]}